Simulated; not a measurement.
{"formula": "NbBr5", "space_group": "P-1", "property": "the gap in a hybrid made for molecules, with unscreened exchange at long range", "method": {"name": "a long-range corrected hybrid, starting from the crystal as relaxed in r²SCAN+rVV10", "program": "dft", "settings": {"hybrid": "CAM-B3LYP"}, "run_in": "CAM-B3LYP", "as_run": ["The DFT code calculated the crystal as relaxed in r²SCAN+rVV10, with no atom moved, in CAM-B3LYP, which has 19% exact exchange at short range and 65% at long range, with parameters fitted to molecules."], "in_general": "CAM-B3LYP (Yanai et al., 2004) and LC-ωPBE (Vydrov and Scuseria, 2006) lack a crystal's screening. Spin–orbit coupling and zero-point motion are left out. Allowing for those, in our tests CAM-B3LYP's gaps were 1 to 3 eV too wide in semiconductors and main-group oxides, and LC-ωPBE's 4 to 5, reaching 5 and 7 with partly filled d shells. CAM-B3LYP was within about 1 eV in alkali halides and alkaline-earth fluorides. The DFT code gives the levels and the moments. Our own scripts find the band edges, taking levels between the k-mesh's points from a like hybrid of shorter range."}, "notes": ["The DFT code calculated the crystal as relaxed in r²SCAN+rVV10, with no atom moved, in CAM-B3LYP, which has 19% exact exchange at short range and 65% at long range, with parameters fitted to molecules."], "values": {"band_gap_by_CAM-B3LYP_in_eV": 5.13}, "structure": {"cell": {"a": 6.485, "b": 7.067, "c": 9.614, "alpha": 108.93, "beta": 90.89, "gamma": 116.15}, "sites": [["Nb", "2i", 0.1073, 0.2225, 0.2236], ["Br", "2i", 0.0763, 0.8139, 0.5621], ["Br", "2i", 0.1236, 0.6156, 0.8516], ["Br", "2i", 0.2479, 0.1873, 0.9547], ["Br", "2i", 0.3105, 0.0051, 0.2484], ["Br", "2i", 0.4559, 0.5861, 0.3348]], "relaxed_in": "r²SCAN+rVV10", "starting_structure": "a measured one from the Crystallography Open Database"}, "notes_on_the_results": {"notes": ["Band gap (CAM-B3LYP): 5.13 eV, indirect, from Γ to a point near k = (0.28, 0.19, −0.35). The least direct gap is 5.25 eV, at Γ. r²SCAN+rVV10's own gap is 1.75 eV, from a point near k = (0.14, −0.15, 0.04) to a point near k = (0.28, 0.19, −0.35), and its least direct gap is 1.83 eV. Here k is in the reciprocal axes of the conventional cell."]}, "run_times": {"this_calculation": ["CAM-B3LYP single point (12 atoms, 32 k-points): 78 s on 32 vCPUs (Intel Xeon).", "The DFT code, double-range-separated hybrid single point with band energies (12 atoms, 32 k-points, bands at 4 k-points): 89 s on 32 vCPUs (Intel Xeon).", "Together these used 89 vCPU-minutes."]}}